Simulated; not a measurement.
{"formula": "KCaAlH6", "space_group": "P312", "property": "spin–orbit splittings at the band edges", "method": {"name": "r²SCAN with spin–orbit coupling", "program": "dft", "known_error": "In our tests on 11 semiconductors with no atom heavier than tellurium, r²SCAN's split-off energies were typically 5% under the measured ones (in Carrier and Wei, arXiv:cond-mat/0403409), while its gaps are usually too narrow, and its spin splittings have had only one test against measurement (Sakano et al., arXiv:1205.3005)."}, "notes": ["The bands, and so the gap, were made self-consistent with spin–orbit coupling, with no atom moved.", "Coordinates of k are in the reciprocal axes of the conventional cell.", "The remaining notes are on the crystal's structure and ground state.", "The gap in r²SCAN is typically 20 to 30% too narrow, by our tests."], "values": {"r²SCAN_gap_without_the_coupling_eV": 2.87, "r²SCAN_gap_with_the_coupling_eV": 2.87, "valence_top_at": "near k = (0, 0, 0.12)", "conduction_bottom_at": "Γ", "valence_spin_splitting_meV": 8, "conduction_spin_splitting_meV": 0, "conduction_spin_splitting_coefficient_α_eV_Å": "under 0.05"}, "structure": {"cell": {"a": 5.407, "c": 5.453}, "sites": [["K", "1a", 0, 0, 0], ["Ca", "1d", "1/3", "2/3", 0.5], ["Al", "1f", "2/3", "1/3", 0.5], ["H", "6l", 0.4105, 0.0602, 0.6865]], "relaxed_in": "r²SCAN", "starting_structure": "a calculated one from the Alexandria database"}, "ground_state": {"method": "r²SCAN", "program": "dft", "energy_above_hull_meV_per_atom": 70, "magnetic_order": "none"}, "notes_on_the_results": {"notes": ["Without the coupling, neither edge is a threefold level that lies clear of the other bands, so no split-off energy is given.", "Spins at the valence edge: the band's two branches lie 8.1 meV apart. The edge lies 0.144 Å⁻¹ from Γ, where time reversal makes them meet, and 49 meV higher than the band there. That is more than the splitting, so the edge has been moved by something else, and no linear coefficient describes it.", "Spins at the conduction edge: the band's two branches lie within 1 meV of each other. Near Γ they have no splitting that is linear in k, or one with a coefficient under 0.05 eV Å."]}, "run_times": {"this_property": ["r²SCAN+SOC single point with band energies (9 atoms, 81 k-points, with a search for the band edges over many further k-points): 16 s on 16 vCPUs (Intel Xeon)."]}}